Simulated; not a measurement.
{"series": "Permittivity and gap: perovskite SrTiO₃ with n times 1 Ba for Sr, in the lowest arrangement found, as a (001) film clamped to the lattice of SrMoO₃", "what_changes": "the share", "about": "These values are gathered from the members' own records, and the series may have further members that aren't given here. A pair of members is compared in the methods that have both. The methods disagree on it if two put it in opposite orders, each by more than any stated margin, and it's otherwise too close to tell if one is within that margin. Signs are counted likewise. A percentage is null where the mean size is within the margin. Agreement between methods doesn't show that they're right.", "quantities": [{"quantity": "1000 over the static permittivity normal to the film", "methods_and_checks": [{"for": ["n = 0"], "about": "DFT in VASP at 0 K, in small ordered cells, from structures that the learned potential PET-MAD proposed. Each functional has its own relaxations. A ferroelectric cell's permittivity is that of one frozen domain. So a dopant or strain that makes it more polar can lower it here, and yet raise it at room temperature, by bringing the Curie point nearer. No such permittivity has a check against measurements. Of the checks against measurements that bear on such cells, r²SCAN+rVV10 passed 2 and missed 3, as the members' records say. Undoped SrTiO₃ is slightly ferroelectric here in r²SCAN+rVV10 and PBEsol, but not in the LDA, so a change that undoes this can raise its permittivity. The real crystal isn't polar even when cold, because of its ions' quantum motion, which is left out here."}, {"for": ["n = 1 in 4 formula units, Sr₃BaTi₄O₁₂", "n = 3 in 4 formula units, SrBa₃Ti₄O₁₂"], "about": "DFT in VASP at 0 K, in small ordered cells, from structures that the learned potential PET-MAD proposed. Each functional has its own relaxations. A ferroelectric cell's permittivity is that of one frozen domain. So a dopant or strain that makes it more polar can lower it here, and yet raise it at room temperature, by bringing the Curie point nearer. No such permittivity has a check against measurements. Of the checks against measurements that bear on such cells, r²SCAN+rVV10 passed 2 and missed 4, as the members' records say. It missed the check of changes with doping and alloying. A doped cell is one arrangement in one shape of cell, either of which can decide the sign of a change. Undoped SrTiO₃ is slightly ferroelectric here in r²SCAN+rVV10 and PBEsol, but not in the LDA, so a change that undoes this can raise its permittivity. The real crystal isn't polar even when cold, because of its ions' quantum motion, which is left out here."}], "members": [{"member": "n = 0", "note": "By formal charges, its ions' shifts give a polarisation in µC/cm² of 21.8 in r²SCAN+rVV10, 23 in PBEsol and 20.4 in the LDA. Its own record lists a doubt.", "r²SCAN+rVV10": 8.5, "PBEsol": 6.9, "LDA": 9.5}, {"member": "n = 1 in 4 formula units, Sr₃BaTi₄O₁₂", "note": "By formal charges, its ions' shifts give a polarisation in µC/cm² of 19.6 in r²SCAN+rVV10, 20.7 in PBEsol and 17.8 in the LDA. Its own record lists a doubt.", "r²SCAN+rVV10": 4.2, "PBEsol": 3.4, "LDA": 5.8}, {"member": "n = 3 in 4 formula units, SrBa₃Ti₄O₁₂", "note": "By formal charges, its ions' shifts give a polarisation in µC/cm² of 20.7 in r²SCAN+rVV10, 20.5 in PBEsol and 15 in the LDA. Its own record lists a doubt.", "r²SCAN+rVV10": 21.0, "PBEsol": 18.3, "LDA": 9.5}], "agreement": {"margin": 0.3, "all methods": {"on_each_member's_sign": {"agree": 3, "disagree": 0}, "on_each_pair's_order": {"agree": 2, "disagree": 0, "too_close_to_tell": 1}}, "PBEsol against r²SCAN+rVV10": {"on_each_member's_sign": {"agree": 3, "disagree": 0}, "on_each_pair's_order": {"agree": 3, "disagree": 0}, "mean_difference": -1.7, "mean_absolute_difference_as_percent_of_the_mean_size": 15.1, "mean_absolute_difference_in_changes_between_members_as_percent_of_their_mean_size": 11.3}, "LDA against r²SCAN+rVV10": {"on_each_member's_sign": {"agree": 3, "disagree": 0}, "on_each_pair's_order": {"agree": 2, "disagree": 0, "too_close_to_tell": 1}, "mean_difference": -2.97, "mean_absolute_difference_as_percent_of_the_mean_size": 41.8, "mean_absolute_difference_in_changes_between_members_as_percent_of_their_mean_size": 78.0}}}, {"quantity": "1000 over the mean static permittivity", "methods_and_checks": [{"for": ["n = 0"], "about": "DFT in VASP at 0 K, in small ordered cells, from structures that the learned potential PET-MAD proposed. Each functional has its own relaxations. A ferroelectric cell's permittivity is that of one frozen domain. So a dopant or strain that makes it more polar can lower it here, and yet raise it at room temperature, by bringing the Curie point nearer. No such permittivity has a check against measurements. Of the checks against measurements that bear on such cells, r²SCAN+rVV10 passed 2 and missed 3, as the members' records say. Undoped SrTiO₃ is slightly ferroelectric here in r²SCAN+rVV10 and PBEsol, but not in the LDA, so a change that undoes this can raise its permittivity. The real crystal isn't polar even when cold, because of its ions' quantum motion, which is left out here."}, {"for": ["n = 1 in 4 formula units, Sr₃BaTi₄O₁₂", "n = 3 in 4 formula units, SrBa₃Ti₄O₁₂"], "about": "DFT in VASP at 0 K, in small ordered cells, from structures that the learned potential PET-MAD proposed. Each functional has its own relaxations. A ferroelectric cell's permittivity is that of one frozen domain. So a dopant or strain that makes it more polar can lower it here, and yet raise it at room temperature, by bringing the Curie point nearer. No such permittivity has a check against measurements. Of the checks against measurements that bear on such cells, r²SCAN+rVV10 passed 2 and missed 4, as the members' records say. It missed the check of changes with doping and alloying. A doped cell is one arrangement in one shape of cell, either of which can decide the sign of a change. Undoped SrTiO₃ is slightly ferroelectric here in r²SCAN+rVV10 and PBEsol, but not in the LDA, so a change that undoes this can raise its permittivity. The real crystal isn't polar even when cold, because of its ions' quantum motion, which is left out here."}], "members": [{"member": "n = 0", "note": "By formal charges, its ions' shifts give a polarisation in µC/cm² of 21.8 in r²SCAN+rVV10, 23 in PBEsol and 20.4 in the LDA. Its own record lists a doubt.", "r²SCAN+rVV10": 10.7, "PBEsol": 9.6, "LDA": 9.1}, {"member": "n = 1 in 4 formula units, Sr₃BaTi₄O₁₂", "note": "By formal charges, its ions' shifts give a polarisation in µC/cm² of 19.6 in r²SCAN+rVV10, 20.7 in PBEsol and 17.8 in the LDA. Its own record lists a doubt.", "r²SCAN+rVV10": 7.6, "PBEsol": 6.5, "LDA": 7.6}, {"member": "n = 3 in 4 formula units, SrBa₃Ti₄O₁₂", "note": "By formal charges, its ions' shifts give a polarisation in µC/cm² of 20.7 in r²SCAN+rVV10, 20.5 in PBEsol and 15 in the LDA. Its own record lists a doubt.", "r²SCAN+rVV10": 12.0, "PBEsol": 11.1, "LDA": 6.8}], "agreement": {"margin": 0.3, "all methods": {"on_each_member's_sign": {"agree": 3, "disagree": 0}, "on_each_pair's_order": {"agree": 1, "disagree": 2}}, "PBEsol against r²SCAN+rVV10": {"on_each_member's_sign": {"agree": 3, "disagree": 0}, "on_each_pair's_order": {"agree": 3, "disagree": 0}, "mean_difference": -1.03, "mean_absolute_difference_as_percent_of_the_mean_size": 10.2, "mean_absolute_difference_in_changes_between_members_as_percent_of_their_mean_size": 4.5}, "LDA against r²SCAN+rVV10": {"on_each_member's_sign": {"agree": 3, "disagree": 0}, "on_each_pair's_order": {"agree": 1, "disagree": 2}, "mean_difference": -2.27, "mean_absolute_difference_as_percent_of_the_mean_size": 22.4, "mean_absolute_difference_in_changes_between_members_as_percent_of_their_mean_size": 118.2}}}, {"quantity": "the permittivity between fields of ±1 MV/cm normal to the film", "methods_and_checks": [{"for": ["n = 0"], "about": "DFT in VASP at 0 K, in small ordered cells, from structures that the learned potential PET-MAD proposed. Each functional has its own relaxations. Of the checks against measurements that bear on such cells, r²SCAN+rVV10 passed none and missed 1, as the members' records say."}, {"for": ["n = 1 in 4 formula units, Sr₃BaTi₄O₁₂", "n = 3 in 4 formula units, SrBa₃Ti₄O₁₂"], "about": "DFT in VASP at 0 K, in small ordered cells, from structures that the learned potential PET-MAD proposed. Each functional has its own relaxations. Of the checks against measurements that bear on such cells, r²SCAN+rVV10 passed none and missed 1, as the members' records say. A doped cell is one arrangement in one shape of cell, either of which can decide the sign of a change."}], "members": [{"member": "n = 0", "note": "Its own record lists a doubt.", "r²SCAN+rVV10": 108.0, "PBEsol": 124.0, "LDA": 98.2}, {"member": "n = 1 in 4 formula units, Sr₃BaTi₄O₁₂", "note": "Its own record lists a doubt.", "r²SCAN+rVV10": 159.0, "PBEsol": 173.0, "LDA": 141.0}, {"member": "n = 3 in 4 formula units, SrBa₃Ti₄O₁₂", "note": "The field switches it in the LDA. Its own record lists a doubt.", "r²SCAN+rVV10": 50.1, "PBEsol": 59.4, "LDA": 264.0}], "agreement": {"margin": 4.2, "all methods": {"on_each_member's_sign": {"agree": 3, "disagree": 0}, "on_each_pair's_order": {"agree": 1, "disagree": 2}}, "PBEsol against r²SCAN+rVV10": {"on_each_member's_sign": {"agree": 3, "disagree": 0}, "on_each_pair's_order": {"agree": 3, "disagree": 0}, "mean_difference": 13.1, "mean_absolute_difference_as_percent_of_the_mean_size": 12.4, "mean_absolute_difference_in_changes_between_members_as_percent_of_their_mean_size": 6.2}, "LDA against r²SCAN+rVV10": {"on_each_member's_sign": {"agree": 3, "disagree": 0}, "on_each_pair's_order": {"agree": 1, "disagree": 2}, "mean_difference": 62.0, "mean_absolute_difference_as_percent_of_the_mean_size": 76.2, "mean_absolute_difference_in_changes_between_members_as_percent_of_their_mean_size": 212.9}}}, {"quantity": "the gap, in eV", "methods_and_checks": [{"for": ["n = 0"], "about": "DFT in VASP at 0 K, in small ordered cells, from structures that the learned potential PET-MAD proposed. Each functional has its own relaxations, but for the hybrids and any G₀W₀, which are on the r²SCAN+rVV10 structures. Of the checks against measurements that bear on such cells, HSE06 passed 1 and missed none, as the members' records say."}, {"for": ["n = 1 in 4 formula units, Sr₃BaTi₄O₁₂", "n = 3 in 4 formula units, SrBa₃Ti₄O₁₂"], "about": "DFT in VASP at 0 K, in small ordered cells, from structures that the learned potential PET-MAD proposed. Each functional has its own relaxations, but for the hybrids and any G₀W₀, which are on the r²SCAN+rVV10 structures. Of the checks against measurements that bear on such cells, HSE06 passed 1 and missed none, as the members' records say. A doped cell is one arrangement in one shape of cell, either of which can decide the sign of a change."}], "members": [{"member": "n = 0", "note": "Its own record lists a doubt.", "r²SCAN+rVV10": 2.59, "PBEsol": 2.23, "LDA": 2.18, "HSE06": 3.72, "dielectric-dependent hybrid": 3.72}, {"member": "n = 1 in 4 formula units, Sr₃BaTi₄O₁₂", "note": "Its own record lists a doubt.", "r²SCAN+rVV10": 2.44, "PBEsol": 2.04, "LDA": 1.98, "HSE06": 3.55, "dielectric-dependent hybrid": 3.53}, {"member": "n = 3 in 4 formula units, SrBa₃Ti₄O₁₂", "note": "Its own record lists a doubt.", "r²SCAN+rVV10": 2.51, "PBEsol": 2.11, "LDA": 2.0, "HSE06": 3.62, "dielectric-dependent hybrid": 3.6}], "agreement": {"margin": 0.02, "all methods": {"on_each_member's_sign": {"agree": 3, "disagree": 0}, "on_each_pair's_order": {"agree": 2, "disagree": 0, "too_close_to_tell": 1}}, "PBEsol against r²SCAN+rVV10": {"on_each_member's_sign": {"agree": 3, "disagree": 0}, "on_each_pair's_order": {"agree": 3, "disagree": 0}, "mean_difference": -0.387, "mean_absolute_difference_as_percent_of_the_mean_size": 15.4, "mean_absolute_difference_in_changes_between_members_as_percent_of_their_mean_size": 26.7}, "LDA against r²SCAN+rVV10": {"on_each_member's_sign": {"agree": 3, "disagree": 0}, "on_each_pair's_order": {"agree": 2, "disagree": 0, "too_close_to_tell": 1}, "mean_difference": -0.46, "mean_absolute_difference_as_percent_of_the_mean_size": 18.3, "mean_absolute_difference_in_changes_between_members_as_percent_of_their_mean_size": 66.7}, "HSE06 against r²SCAN+rVV10": {"on_each_member's_sign": {"agree": 3, "disagree": 0}, "on_each_pair's_order": {"agree": 3, "disagree": 0}, "mean_difference": 1.12, "mean_absolute_difference_as_percent_of_the_mean_size": 44.4, "mean_absolute_difference_in_changes_between_members_as_percent_of_their_mean_size": 13.3}, "dielectric-dependent hybrid against r²SCAN+rVV10": {"on_each_member's_sign": {"agree": 3, "disagree": 0}, "on_each_pair's_order": {"agree": 3, "disagree": 0}, "mean_difference": 1.1, "mean_absolute_difference_as_percent_of_the_mean_size": 43.9, "mean_absolute_difference_in_changes_between_members_as_percent_of_their_mean_size": 26.7}}}]}